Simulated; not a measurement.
{"formula": "Ru3Al2Ge", "space_group": "Cmmm", "property": "relaxed structure and formation energy", "method": {"name": "r²SCAN", "program": "dft", "known_error": "On alloys and other crystals with few anions or none in our tests, it missed measured formation enthalpies by 0.05 eV per atom and volumes by 1.5% on average. Its competing phases and elements may have used one too. Put on one zero, their energies agreed within 0.13 meV per atom in nine of ten, but about one magnetic run in fifty ended in another state."}, "notes": ["A learned potential took the relaxation's first steps, and DFT finished it. No distortion of lower symmetry was looked for, except any that an order of spins or orbitals brings, so the crystal may be unstable against one.", "The hull is built from a list of measured and predicted phases of these elements, in the same method. Most of those were relaxed by a learned potential and then loosely by DFT, which in a few left the potential's cell as it was.", "In our tests the cohesive energies of 22 transition metals missed by 0.4 eV per atom on average, and a compound carries its elements' errors in proportion.", "The states at the Fermi level are averaged over about 0.1 eV.", "A label such as Ru1 counts that element's sites, in the structure's order.", "The formation energy is relative to hcp Ru, fcc Al and diamond Ge.", "Our list of phases has no other structure of this formula, so none was compared."], "structure": {"cell": {"a": 4.216, "b": 12.645, "c": 2.99}, "sites": [["Ru", "2a", 0, 0, 0], ["Ru", "4i", 0, 0.3376, 0], ["Al", "4j", 0, 0.171, 0.5], ["Ge", "2c", 0.5, 0, 0.5]], "relaxed_in": "r²SCAN", "before_relaxation": {"source": "a calculated one from the Alexandria database", "space_group": "Cmmm", "cell": {"a": 4.256, "b": 12.768, "c": 3.011}, "sites": [["Ru", "2a", 0, 0, 0], ["Ru", "4i", 0, 0.3375, 0], ["Al", "4j", 0, 0.1713, 0.5], ["Ge", "2c", 0.5, 0, 0.5]]}}, "values": {"formation_energy_eV_per_atom": -0.599, "energy_above_hull_meV_per_atom": 0, "cohesive_energy_eV_per_atom": 5.59, "band_gap_eV": 0.0, "states_at_fermi_level_per_eV_per_atom": 0.6, "unenhanced_sommerfeld_coefficient_mJ_per_K2_per_mol_of_atoms": 1.42, "density_g_per_cm3": 8.96, "volume_Å3_per_atom": 13.28, "magnetic_order": "none", "dimensions_of_bonding": 3, "is_polar": false, "nearest_neighbours_Å": {"Ru–Ge": 2.54, "Ru–Al": 2.58}, "neighbours": {"Ru1": "4 Ge at 2.58 Å, 4 Al at 2.63 Å and 6 Ru (4 at 2.94 and 2 at 2.99 Å)", "Ru2": "2 Ge at 2.54 Å, 6 Al (2 at 2.58 and 4 at 2.59 Å) and 6 Ru (2 at 2.94, 2 at 2.99 and 2 at 3.06 Å)", "Al": "8 Ru (2 at 2.58, 4 at 2.59 and 2 at 2.63 Å), 4 Al (2 at 2.90 and 2 at 2.99 Å) and 2 Ge at 3.02 Å", "Ge": "8 Ru (4 at 2.54 and 4 at 2.58 Å), 2 Ge at 2.99 Å and 4 Al at 3.02 Å"}, "lowest_mixture_of_other_formulas": [{"formula": "Ru4Al3Ge", "space_group": "Pmmm", "share_of_atoms": 0.889, "formation_energy_eV_per_atom": -0.627, "structure_is_from": "Alexandria"}, {"formula": "Ru2Ge3", "space_group": "Pbcn", "share_of_atoms": 0.093, "formation_energy_eV_per_atom": -0.326, "structure_is_from": "the Materials Project"}, {"formula": "Ru", "share_of_atoms": 0.018}], "energy_above_that_mixture_meV_per_atom": -12}, "notes_on_the_results": {"notes": ["The relaxed crystal is itself among the listed phases, one from Alexandria.", "No lower state came from starting with parallel spins."]}, "run_times": {"relaxation_and_ground_state": ["The learned potential PET-MAD, first guess at the structure, which DFT may not use (6 atoms): 10 s on 4 vCPUs (Intel Xeon).", "r²SCAN single point, 5 runs (6 atoms): from 9 s (384 k-points, light settings) to 16 s (1,080 k-points) on 4 vCPUs (AMD EPYC), summing to 62 s.", "r²SCAN relaxation (6 atoms, 486 k-points, 5 steps): 26 s on 4 vCPUs (AMD EPYC).", "r²SCAN relaxation (6 atoms, 1,080 k-points, 4 steps): 7 s on 16 vCPUs (AMD EPYC).", "r²SCAN single point with band energies (6 atoms, 560 k-points, bands at 432 k-points): 8 s on 16 vCPUs (AMD EPYC).", "Together these used 11 vCPU-minutes."]}}